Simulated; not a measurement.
{"formula": "Mg3(BO3)F3", "space_group": "P6_3/m", "property": "point defect", "of": {"defect": "Si on B's site"}, "method": {"name": "HSE06 supercell at one k-point, with the atoms held where r²SCAN left them after a search in PBEsol, and corrected for its size", "program": "VASP 6.6.1, with our DFT code for the band gap and the permittivities, and pydefect 0.10.1 for the correction"}, "notes": ["Charges from +1 to −1 were calculated, in a supercell of 120 atoms whose images lie 10.8 Å apart. There, at one mean-value k-point, away from Γ, VASP relaxed eight defect structures with PBEsol, and then, with r²SCAN, the best at each charge that the defect held. A relaxation stops, often at its first step in the second functional, once it is predicted to gain under 4 meV more in the first or 8 meV in the second, and that gain is counted. One that runs out of steps may have up to 50 meV left. The size correction (after Kumagai and Oba) uses a static permittivity of 5.3 to 5.6 by axis.", "Only the nearest neighbours are listed, so longer bonds may be left out.", "The remaining notes are on the crystal's structure and ground state.", "The gap in r²SCAN is typically 20 to 30% too narrow, by our tests."], "caution": "Some of these results are doubtful; see the notes after them.", "structure": {"cell": {"a": 8.806, "c": 3.088}, "sites": [["Mg", "6h", 0.367, 0.0299, 0.25], ["B", "2c", "1/3", "2/3", 0.25], ["O", "6h", 0.1545, 0.6042, 0.25], ["F", "6h", 0.3, 0.2101, 0.25]], "relaxed_in": "r²SCAN", "starting_structure": "a calculated one from the Materials Project"}, "values": {"host_band_gap_eV": 7.59, "stable_charges": [1, 0, -1], "transition_levels": [{"charges": "+1/0", "above_valence_band_eV": 4.09, "below_conduction_band_eV": 3.5}, {"charges": "0/-1", "above_valence_band_eV": 4.56, "below_conduction_band_eV": 3.03}]}, "ground_state": {"method": "r²SCAN", "program": "our DFT code", "energy_above_hull_meV_per_atom": 0, "magnetic_order": "none"}, "notes_on_the_results": {"notes": ["VASP then ran HSE06 on three of the defect's structures and on the perfect cell, with the atoms held. Those are the states that were stable in r²SCAN or might become so, and the hybrid hasn't tested any other charge. The valence-band top is the perfect cell's highest level, moved by r²SCAN's step from its k-point to the true top, and the gap of 7.6 eV is HSE06's by our DFT code.", "As the Fermi level rises through the gap, the defect's charge goes from +1 to 0, then −1. (+1/0) lies 4.09 eV above the valence-band top and 3.50 eV below the conduction-band bottom. (0/−1) lies 4.56 eV above the valence-band top and 3.03 eV below the conduction-band bottom.", "Counting from the valence-band top, the study from r²SCAN's energies, in the same gap, has (+1/0) at 4.07 eV; (0/−1) at 4.68 eV.", "At a charge of +1, it has 3 O at 1.55 Å, where B had 3 O at 1.38 Å. At a charge of 0, with one unpaired electron and 36% of the atoms' spin on one Si, it has 3 O at 1.61 Å, where B had 3 O at 1.38 Å, and lies 0.4 Å off the site. At a charge of −1, it has 3 O at 1.65 Å, where B had 3 O at 1.38 Å, and lies 0.6 Å off the site.", "HSE06 often makes so wide a gap too narrow, by a few tenths of an eV or, in the widest, by over 2 eV, so levels may lie further from one edge or both than is given, and one just inside the true gap may be missed."], "on_the_method": {"known_error": "Twenty donors' levels were 0.13 eV from measured ones on average, but the eight deeper than 0.1 eV were 0.3 off and the worst 1.2."}}, "run_times": {"this_property": ["Our DFT code, r²SCAN single point (20 atoms, 72 k-points): 12 s on 4 vCPUs (Intel Xeon).", "Our DFT code, HSE06 single point with band energies (20 atoms, 54 k-points, bands at 1 k-point): 32 s on 16 vCPUs (AMD EPYC).", "Our DFT code, r²SCAN single point with band energies (20 atoms, 160 k-points, bands at 4 k-points): 13 s on 4 vCPUs (Intel Xeon).", "Our DFT code, r²SCAN DFPT Γ-point phonons, permittivity and Born charges with their ground state (20 atoms, 72 k-points, further k-points of its own for the field's response): 29 s on 16 vCPUs (AMD EPYC).", "pydefect, finite-size charge corrections, 9 runs: 2 to 4 s each on 4 vCPUs (AMD EPYC), summing to 26 s.", "Its runs, timed or not, include those on the perfect crystal, and the semilocal search for the defect's structures."]}}